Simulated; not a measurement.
{"formula": "Zn2BeO3", "space_group": "Imm2", "property": "electronic permittivity and Born charges", "method": {"name": "HSE06 perturbation theory, with the ions held, on the structure from r²SCAN", "program": "dft", "known_error": "In our tests of HSE06 on 19 crystals without moments, the electronic permittivity was typically 2% from the measured one, and at worst 35% too low."}, "notes": ["The indices and the reflectance, at normal incidence, hold well below the gap and above the vibrations, and the polarisability is by Clausius and Mossotti's relation. A single permittivity is a mean over directions, and the single index and the reflectance follow from the mean electronic permittivity. The principal indices are listed lowest first, and the birefringence is their spread.", "Tensors have x along a and y in the plane of a and b, and a Born tensor is that of the atom at its site's listed position, with a row for each direction of the field. An element's sites are numbered in the structure's order.", "The structure's stability wasn't tested in HSE06.", "The remaining notes are on the crystal's structure and ground state.", "The gap of an oxide of Zn, Cd, In or tetravalent Sn in r²SCAN is often half the real one."], "structure": {"cell": {"a": 2.985, "b": 9.104, "c": 4.371}, "sites": [["Zn", "4d", 0, 0.3382, 0], ["Be", "2a", 0, 0, 0.0028], ["O", "2b", 0, 0.5, 0.298], ["O", "4d", 0, 0.1483, 0.2114]], "relaxed_in": "r²SCAN", "starting_structure": "a calculated one from the Alexandria database"}, "values": {"electronic_permittivity": 3.51, "refractive_index": 1.87, "principal_refractive_indices": [1.861, 1.877, 1.884], "birefringence": 0.023, "reflectance_below_the_gap": 0.092, "electronic_polarisability_Å3_per_formula_unit": 6.46, "electronic_permittivity_tensor": [[3.46, 0, 0], [0, 3.52, 0], [0, 0, 3.55]], "born_charges_e": [{"site": "Zn", "mean": 2.04, "tensor": [[1.97, 0, 0], [0, 2.06, 0.08], [0, -0.14, 2.08]]}, {"site": "Be", "mean": 1.93, "tensor": [[1.96, 0, 0], [0, 1.95, 0], [0, 0, 1.88]]}, {"site": "O1", "mean": -1.98, "tensor": [[-2.07, 0, 0], [0, -1.87, 0], [0, 0, -2.0]]}, {"site": "O2", "mean": -2.01, "tensor": [[-1.91, 0, 0], [0, -2.1, -0.09], [0, -0.12, -2.02]]}]}, "ground_state": {"method": "r²SCAN", "program": "dft", "energy_above_hull_meV_per_atom": 64, "magnetic_order": "none"}, "notes_on_the_results": {"notes": ["The field's first k-mesh was too coarse, so HSE06's response is from a finer one."]}, "run_times": {"this_property": ["HSE06 single point (6 atoms, 64 k-points): 11 s on 16 vCPUs (AMD EPYC).", "HSE06 DFPT permittivity and Born charges with their ground state, 2 runs (6 atoms): 2.4 min (64 k-points) and 7.3 min (384 k-points) on 16 vCPUs (AMD EPYC).", "Together these used 2.6 vCPU-hours."]}}